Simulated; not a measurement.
{"formula": "BaNiNpSe3", "space_group": "Cmcm", "property": "magnetic ground state among collinear orders", "method": {"name": "r²SCAN+rVV10", "program": "dft", "known_error": "On compounds of Ce, Yb and the actinides in our tests, it told rightly whether a magnet has a net moment or is an antiferromagnet in 29 of 41, and gave moments to 30 of 43 that have no magnetic order."}, "notes": ["The moments are spins alone, and a site's is that within a sphere whose radius is about 0.4 of its atom's shortest bond.", "A label such as Se1 counts that element's sites, in the structure's order.", "The values with spin–orbit coupling rest on a further run, with no atom moved and the spins started along c. All the others leave it out. A small change in an actinide's spin doesn't show that the coupling matters little.", "The polarisation is averaged over about 0.1 eV.", "A partly filled 5f shell has several states in r²SCAN, and a calculation can end in one that is up to 0.1 eV per atom above the lowest, with another gap and another ranking of the magnetic orders. In our tests, r²SCAN's volumes for metals with moments on uranium, plutonium or americium ran from 6% too small to 15% too large.", "The moments on neptunium are the spins alone, without the orbital moment, which opposes the spin and is usually as large or larger. The real moments on neptunium, and their order, may be quite different, and in many such metals they vanish.", "Without a U, r²SCAN+rVV10 can turn an insulating sulfide or selenide with moments into a metal, as r²SCAN did GaV₄S₈ in our tests, though most such metals had no gap in HSE06 either.", "r²SCAN+rVV10 can give a metal moments that are too large, or that the real one lacks, and can choose the wrong order."], "caution": "Some of these results are doubtful; see the notes after them.", "structure": {"cell": {"a": 4.125, "b": 13.838, "c": 10.701}, "sites": [["Ba", "4c", 0, 0.2589, 0.25], ["Ni", "4c", 0, 0.5339, 0.25], ["Np", "4a", 0, 0, 0], ["Se", "4c", 0, 0.9384, 0.25], ["Se", "8f", 0, 0.3627, 0.5678]], "relaxed_in": "r²SCAN+rVV10", "starting_structure": "a calculated one from the Alexandria database"}, "values": {"magnetic_order": "ferrimagnetic", "kind_of_order_is_decided_in_this_method": false, "net_moment_μB_per_formula_unit": 3.0, "magnetisation_T": 0.23, "site_moments_μB": {"Ni": -0.66, "Np": 3.49, "Se1": -0.07, "Se2": -0.06}, "spin_polarisation_at_fermi_level_percent": 100, "whole_band_gap_of_the_insulating_spin_eV": 1.19, "with_spin_orbit": {"sizes_of_spin_moments_μB": {"Ni": 0.64, "Np": 3.3}, "net_spin_moment_μB_per_formula_unit": 2.88}, "without_it_on_the_same_k_points": {"sizes_of_spin_moments_μB": {"Ni": 0.66, "Np": 3.49}, "net_spin_moment_μB_per_formula_unit": 3.0}, "list_of_orders": [{"order": "the ground state's order (spins opposed in all of the Ni–Np pairs at 3.41 Å, none of the Np–Np pairs at 4.12 Å, none at 5.35 Å and all of the Ni–Np pairs at 6.98 Å)", "energy_meV_per_magnetic_atom": 0}, {"order": "spins opposed in all of the Ni–Np pairs at 3.41 Å, none of the Np–Np pairs at 4.12 Å, none at 5.35 Å and none of the Ni–Np pairs at 6.98 Å", "energy_meV_per_magnetic_atom": 4.7}, {"order": "spins opposed in half of the Ni–Np pairs at 3.41 Å, all of the Np–Np pairs at 4.12 Å, all at 5.35 Å and half of the Ni–Np pairs at 6.98 Å (0.5 μB on Ni)", "energy_meV_per_magnetic_atom": 21}]}, "ground_state": {"method": "r²SCAN+rVV10", "program": "dft", "energy_above_hull_meV_per_atom": 9}, "notes_on_the_results": {"notes": ["By their coarse meshes of k-points, the list's energies can be several meV off.", "The magnetic order is undecided, since the lowest states are too close to rank with confidence. One of them has opposed spins and no net moment, and the values are for another. Spins are opposed in all of the Ni–Np pairs at 3.41 Å and in none of the Ni–Ni pairs at 4.12 Å. The pairs that Se bridges at over 140° are Np–Se–Np at 5.35 Å (145°), all parallel.", "This is the lowest state found from 13 collinear starts. The list's distances and energies, per Ni or Np atom, are from rougher runs with fewer k-points, on the structure relaxed from parallel spins. Some spins of a parallel start turned over by themselves, so there is no relaxed parallel state to compare with. The list leaves out further states, from +11.6 up.", "It is a half-metal, with its gap in the minority spin. DFT can miss strong correlation in the 5f bands of neptunium, so the real states at the Fermi level may be quite different."]}}